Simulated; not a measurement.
{"material": "amorphous La₅₁Al₃₄Zr₁₅ oxynitride with 16% N", "nominal_atomic_percent": {"Al": 13.83, "La": 20.75, "N": 9.49, "O": 49.83, "Zr": 6.1}, "how_its_cells_were_made": "The learned potential PET-MAD-S 1.6 cooled 6 melts of about 98 atoms (starting temperature 3600 to 4300 K) at 79 to 95 K/ps, with its pressure corrected to DFT's, to 45% of their starting temperature, and then to 300 K in a few ps. VASP, in r²SCAN+rVV10 without spin, then relaxed each glass's atoms and volume at 0 K. Springs kept the hot anions from pairing. So fast a quench leaves more disorder than a real glass has, and the composition may really crystallise or unmix.", "cells": 6, "density": {"method": "The volume that VASP's r²SCAN+rVV10 gave after the learned potential's quench.", "known_error": "It was 4% from the measured density (root mean square) in 45 oxide glasses and dense films.", "g_per_cm3": 5.25}, "thermal_conductivity": {"method": "Calculated by the harmonic theory of Allen and Feldman, in r²SCAN+rVV10 without spin, by our plane-wave PAW DFT code. That relaxed each cell's atoms again at its volume, to 0.003 eV/Å, and found its force constants by perturbation theory, at 500 eV and Γ. They were interpolated to 4×4×4 wavevectors, with the long-ranged forces of the Born charges. A mode's diffusivity sums its couplings to the others by the heat flux, and we gave that sum's delta function a Gaussian's standard deviation of 1 to 1.1 meV, which is four spacings of the lower half of the modes. The modes have Bose–Einstein statistics, and the structure is frozen at every temperature. Anharmonicity, the long free paths of sound waves, any electrons' heat and a film's interfaces are left out.", "known_error": "It usually reads low, and it failed its check on films. For about 55 bulk oxide glasses at room temperature, it gave a median 0.8 of the measured value, and 0.65 to 1.1 for eight in ten. About a quarter of those were measured as diffusivities, which we multiplied by our own heat capacities. For 19 oxide and nitride films the median was 0.8 too, but that range was 0.5 to 1.6, and it predicted the changes between one laboratory's films no better than assuming none. In–Zn and In–Ga–Zn oxides read 0.45 to 0.75, and no oxide of Hf or Zr could be checked. Other temperatures are nearly unchecked, and the cold values can be much lower still, as Si₃N₄'s was at 100 K.", "numerical_tests": "In tests on three to fourteen oxide cells each, other k-points, a higher cutoff or HSE06 moved the value at 300 K by under 2%. Twice the atoms moved Al₂O₃'s by 2%, and SiO₂'s by −1 ± 8%. VASP's force constants, with our own sum, agreed within 3% in two cells.", "at_300_k_w_per_m_k": 0.741, "its_standard_error_over_the_cells": 0.01, "by_cell_at_300_k_w_per_m_k": {"1": 0.693, "2": 0.739, "3": 0.734, "4": 0.755, "5": 0.783, "6": 0.74}, "thermal_diffusivity_at_300_k_mm2_per_s": 0.349, "by_temperature_w_per_m_k": {"100 K": 0.38, "150 K": 0.522, "200 K": 0.622, "250 K": 0.692, "300 K": 0.741, "400 K": 0.8, "500 K": 0.833, "600 K": 0.852}}, "minimum_thermal_conductivity": {"method": "Cahill and Pohl's formula, for comparison, with the speeds of sound from Voigt's averages of VASP's r²SCAN+rVV10 elastic constants. For those a learned potential proposed how the ions follow a strain.", "known_error": "For about 75 oxides and nitrides, the value at 300 K was a median 1.0 times the measured one, and 0.7 to 1.6 for eight in ten. Such cells' Young's moduli average about a fifth under the measured ones, so the speeds are probably a tenth low.", "longitudinal_and_transverse_speeds_km_per_s": [5.12, 2.66], "at_300_k_w_per_m_k": 0.86, "at_high_temperature_w_per_m_k": 0.96}, "thermodynamics": {"method": "Our harmonic sums over the same r²SCAN+rVV10 modes of our DFT code, at constant volume.", "known_error": "They weren't checked against measurements. They leave out anharmonicity, expansion, the glass transition and the configurational entropy.", "heat_capacity_j_per_g_k": {"100 K": 0.18, "150 K": 0.263, "200 K": 0.325, "250 K": 0.371, "300 K": 0.404, "400 K": 0.448, "500 K": 0.472, "600 K": 0.487}, "vibrational_entropy_at_300_k_j_per_k_and_mole_of_atoms": 21.3, "zero_point_energy_mev_per_atom": 65.7}, "vibrations": {"method": "Our sums over the same harmonic r²SCAN+rVV10 modes and Allen–Feldman diffusivities of our DFT code, with the cells pooled. A participation ratio is 1 where all atoms share a mode's energy equally.", "known_error": "They weren't checked against measurements. In four cells of various glasses, VASP's wavenumbers agreed within about 5 cm⁻¹ (root mean square). So small a cell describes the lowest band poorly, and overstates a localised mode's participation ratio.", "columns": ["per cent of the modes", "their mean diffusivity in mm²/s", "per cent of the conductivity at 300 K", "their mean participation ratio at Γ", "per cent of the infrared intensity at Γ, by the Born charges of every cell"], "by_wavenumber_per_cm": {"0 to 50": [2.2, 0.754, 6.3, 0.14, 0.2], "50 to 100": [9.1, 0.472, 15.9, 0.21, 1.4], "100 to 150": [10.2, 0.397, 14.7, 0.27, 3.4], "150 to 200": [9.3, 0.335, 11.0, 0.38, 6.8], "200 to 250": [8.7, 0.294, 8.6, 0.41, 8.3], "250 to 300": [8.4, 0.304, 8.2, 0.38, 9.1], "300 to 350": [8.0, 0.335, 8.3, 0.37, 11.4], "350 to 400": [7.5, 0.35, 7.6, 0.38, 9.4], "400 to 450": [6.3, 0.33, 5.6, 0.35, 7.8], "450 to 500": [5.0, 0.345, 4.3, 0.34, 6.9], "500 to 550": [4.5, 0.319, 3.3, 0.28, 5.5], "550 to 600": [3.9, 0.258, 2.1, 0.25, 4.8], "600 to 650": [3.1, 0.215, 1.2, 0.2, 5.2], "650 to 700": [3.4, 0.171, 1.0, 0.16, 4.9], "700 to 750": [3.6, 0.183, 1.0, 0.15, 5.0], "750 to 800": [2.9, 0.146, 0.6, 0.13, 3.9], "800 to 850": [2.1, 0.128, 0.3, 0.09, 3.2], "850 to 900": [1.3, 0.099, 0.1, 0.05, 2.0], "900 to 950": [0.3, 0.051, 0.0, 0.02, 0.6], "950 to 1000": [0.1, 0.019, 0.0, 0.02, 0.2]}}, "dielectric_response": {"method": "Perturbation theory in r²SCAN+rVV10 by our DFT code, on a shifted 2×2×2 mesh, with the ions' part from the harmonic modes at Γ. One soft mode can dominate that part in a cell, so these are medians over every cell.", "known_error": "These weren't themselves checked against measurements. In 356 oxide cells both constants were a median 2% above those of a method in VASP, whose static constant erred by about 25% against measured oxides. That one was 1.6 to 1.8 times too high for five of nine films with much La or Zr, and only 0.4 to 0.6 of the four highest measured constants, those of Nb₂O₅, SrTa₂O₆, LaLuO₃ and a bismuth borate.", "electronic_dielectric_constant": 4.2, "static_dielectric_constant": 19.9, "mean_born_charges_e": {"Al": 2.66, "La": 4.05, "N": -2.85, "O": -2.41, "Zr": 4.35}}, "run_times": ["r²SCAN+rVV10 relaxation, perturbation theory with a field and Allen–Feldman sums in our DFT code, 6 runs (96 to 103 atoms): 505 to 617 s each on 16 vCPUs (AMD EPYC)."]}